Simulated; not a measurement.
{"formula": "MoCoP", "space_group": "Pnma", "property": "surface energy and work function", "of": {"face": "(1 0 0)", "termination": "Mo, with Co at 0.63 Å beneath it as cut"}, "method": {"name": "r²SCAN on a slab", "program": "dft", "known_error": "In our r²SCAN tests on four faces of Fe and Ni, work functions were 0.25 to 1.0 eV too low, and Fe's mean surface energy matched measurement; other magnets' are untested."}, "notes": ["The slab was started in the crystal's magnetic order, and no other was tried at the face.", "The surface stress is rough: in our test on one face of a metal, it went from 0.8 to 1.9 N/m with the mesh and the thickness.", "The moments are sizes, for each element's outermost atoms, however deep those lie. Each is within a sphere whose radius is about 0.4 of its atom's shortest bond, so a change in that bond at the face changes the value by that alone.", "The cut breaks 24.2 Mo–Co (2.74 to 2.76 Å), 16.1 Mo–Mo (2.95 to 3.09 Å), 16.1 Mo–P (2.56 Å), 8.1 Co–Co (2.62 Å) and 8.1 Co–P (2.18 Å) bonds per nm², for the two new faces together.", "The slab is bare and stoichiometric. A learned potential (PET-OMat) chose its cut and starting positions, from which r²SCAN relaxed it. A reconstruction may have been missed, and no other thickness was tried."], "caution": "The crystal's structure or ground state is in some doubt; see the notes after the results.", "structure": {"cell": {"a": 5.791, "b": 3.71, "c": 6.676}, "sites": [["Mo", "4c", 0.0315, 0.25, 0.1694], ["Co", "4c", 0.1396, 0.25, 0.5668], ["P", "4c", 0.2674, 0.25, 0.8808]], "relaxed_in": "r²SCAN", "starting_structure": "a calculated one from the Materials Project", "slab": {"atoms": 24, "thickness_A": 11.6, "surface_cell": {"a": 3.71, "b": 6.68, "gamma": 90.0}}}, "values": {"surface_energy_J_per_m2": 2.68, "work_function_eV": 3.75, "tensile_surface_stress_averaged_over_directions_N_per_m": 1.0, "outer_atoms_move_out_from_slab_middle_A": {"Mo": -0.28}, "moment_within_spheres_of_topmost_atoms_μB": {"Co": 0.58}, "their_moment_within_spheres_in_the_crystal_μB": {"Co": 0.38}}, "ground_state": {"method": "r²SCAN", "program": "dft", "energy_above_hull_meV_per_atom": 0, "magnetic_order": "ferromagnetic", "kind_of_order_is_decided_in_this_method": false}, "notes_on_the_results": {"notes": ["The remaining notes are on the crystal's structure and ground state.", "The magnetic order is undecided, since the lowest states are too close to rank with confidence. DFT often gives a metal weak moments that the real one lacks, so this one's may not be real."]}, "run_times": {"this_property": ["The learned potential PET-OMat, first guess at the structure, which DFT may not use (12 atoms): 11 s on 4 vCPUs (Intel Xeon).", "The learned potential PET-OMat, screening and relaxations of candidate slabs, 3 runs (at most 96 atoms): from 46 s (1 face) to 2.3 min (13 faces) on 16 vCPUs, summing to 4.1 min.", "r²SCAN relaxation in a fixed cell, 3 runs (spin-polarised, cell with vacuum): from 1.7 min (24 atoms, 60 k-points, 7 steps) to 5.4 min (60 atoms, 24 k-points, 6 steps) on 16 vCPUs (AMD EPYC), summing to 9.3 min.", "r²SCAN single point, 6 runs (spin-polarised): from 30 s (12 atoms, 1,620 k-points) to 3.6 min (60 atoms, 54 k-points, cell with vacuum) on 16 vCPUs (AMD EPYC), summing to 8.9 min.", "Together these used 6.0 vCPU-hours.", "These runs were for 3 cuts of its faces together."]}}